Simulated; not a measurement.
{"formula": "Cs2MnFe(CN)6", "space_group": "Fm-3m", "property": "relaxed structure and formation energy", "method": {"name": "r²SCAN", "program": "dft", "known_error": "On compounds other than oxides and halides in our tests, it missed measured formation enthalpies by 0.06 eV per atom and volumes by 1.6% on average. Its competing phases and elements may have used one too. Put on one zero, their energies agreed within 0.13 meV per atom in nine of ten, but about one magnetic run in fifty ended in another state."}, "notes": ["A learned potential took the relaxation's first steps, and DFT finished it. No distortion of lower symmetry was looked for, except any that an order of spins or orbitals brings, so the crystal may be unstable against one.", "The hull is built from a list of measured and predicted phases of these elements, in the same method. Most of those were relaxed by a learned potential and then loosely by DFT, which in a few left the potential's cell as it was.", "In our tests the cohesive energies of 22 transition metals missed by 0.4 eV per atom on average, and a compound carries its elements' errors in proportion.", "Our list of phases has no other structure of this formula, so none was compared.", "r²SCAN can choose the wrong magnetic order, or give one to a crystal that really has none."], "caution": "Some of these results are doubtful; see the notes after them.", "structure": {"cell": {"a": 10.488}, "sites": [["Cs", "8c", 0.25, 0.25, 0.25], ["Mn", "4a", 0, 0, 0], ["Fe", "4b", 0.5, 0.5, 0.5], ["C", "24e", 0.3211, 0, 0], ["N", "24e", 0.2096, 0, 0]], "relaxed_in": "r²SCAN", "before_relaxation": {"source": "a calculated one from the Materials Project", "space_group": "Fm-3m", "cell": {"a": 10.071}, "sites": [["Cs", "8c", 0.25, 0.25, 0.25], ["Mn", "4a", 0, 0, 0], ["Fe", "4b", 0.5, 0.5, 0.5], ["C", "24e", 0.3122, 0, 0], ["N", "24e", 0.1948, 0, 0]]}}, "values": {"formation_energy_eV_per_atom": -0.277, "energy_above_hull_meV_per_atom": 0, "cohesive_energy_eV_per_atom": 5.51, "band_gap_eV": 2.93, "gap_is_direct": false, "least_direct_gap_eV": 3.83, "density_g_per_cm3": 3.07, "volume_Å3_per_atom": 18.03, "magnetic_order": "ferromagnetic", "kind_of_order_is_decided_in_this_method": true, "net_moment_μB_per_formula_unit": 5.0, "dimensions_of_bonding": 3, "is_polar": false, "nearest_neighbours_Å": {"C–N": 1.17, "Fe–C": 1.88, "Mn–N": 2.2, "Cs–N": 3.73}, "neighbours": {"Cs": "12 N at 3.73 Å and 12 C at 3.78 Å", "Mn": "6 N at 2.20 Å [MnN₆ octahedron]", "Fe": "6 C at 1.88 Å [FeC₆ octahedron]", "C": "1 N at 1.17 Å, 1 Fe at 1.88 Å (N–C–Fe 180°) and 4 Cs at 3.78 Å", "N": "1 C at 1.17 Å, 1 Mn at 2.20 Å (C–N–Mn 180°) and 4 Cs at 3.73 Å"}, "lowest_mixture_of_other_formulas": [{"formula": "MnCN2", "space_group": "P6_3/mmc", "share_of_atoms": 0.25, "formation_energy_eV_per_atom": -0.31, "structure_is_from": "our own calculations"}, {"formula": "Cs2CN2", "space_group": "C2/m", "share_of_atoms": 0.234, "formation_energy_eV_per_atom": -0.566, "structure_is_from": "the Materials Project"}, {"formula": "C", "share_of_atoms": 0.203}, {"formula": "CsC2N3", "space_group": "P1", "share_of_atoms": 0.188, "formation_energy_eV_per_atom": -0.25, "structure_is_from": "our own calculations"}, {"formula": "FeN", "space_group": "F-43m", "share_of_atoms": 0.125, "formation_energy_eV_per_atom": -0.15, "structure_is_from": "the Materials Project"}], "energy_above_that_mixture_meV_per_atom": -1}, "notes_on_the_results": {"notes": ["The formation energy is relative to bcc Cs, antiferromagnetic δ-Mn (lower in r²SCAN than its usual form), ferromagnetic bcc Fe, graphite and N₂ molecules.", "The MnCN₂ in the mixture lies 6 meV per atom below a measured form, which is in space group R-3m (COD 1100721).", "The spins lie 7.4 Å or more apart and hardly couple, so they would be paramagnetic at all but the lowest temperatures.", "The band gap runs from the top of the valence bands at L in the majority spin to the bottom of the conduction bands at Γ in the other. The least direct gap within one spin lies at X.", "Without a U, the gap in r²SCAN of a compound with moments on an open d shell can be several times too narrow."]}, "run_times": {"relaxation_and_ground_state": ["r²SCAN single point, 5 runs (16 atoms, spin-polarised): from 7 s (3×3×3 k-mesh, light settings) to 16 s (4×4×4 k-mesh) on 4 vCPUs (AMD EPYC), summing to 62 s.", "r²SCAN single point, 3 runs (32 atoms, spin-polarised): from 8 s (32 k-points, light settings) to 15 s (64 k-points) on 16 vCPUs (AMD EPYC), summing to 35 s.", "r²SCAN relaxation (16 atoms, 4×4×4 k-mesh, spin-polarised, 6 steps): 13 s on 16 vCPUs (AMD EPYC).", "r²SCAN single point with band energies (16 atoms, 128 k-points, bands at 20 k-points, spin-polarised): 8 s on 16 vCPUs (AMD EPYC).", "r²SCAN single point with band energies (16 atoms, 128 k-points, bands at 8 k-points, spin-polarised): 14 s on 4 vCPUs (AMD EPYC).", "Together these used 20 vCPU-minutes."]}}